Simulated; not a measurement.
{"formula": "IrBrCl2", "space_group": "Cm", "property": "refractive index and optical absorption", "method": {"name": "r²SCAN+rVV10 by independent particles, moved to HSE06's gap, without excitons, local fields, phonons or spin–orbit coupling", "program": "dft", "known_error": "In our tests on 54 crystals with direct gaps over 1.2 eV, it missed the refractive index measured below the gap by 3% on average, while Abbe numbers were about a quarter too high, and absorption near the edge was often only half the measured."}, "notes": ["Local fields would lower the index and the absorption most for light polarised perpendicular to its layers. In our tests on four layered semiconductors, that index less the one within the layers was 0.2 to 0.6 too high, so a large birefringence may be half the real one, and a small one many times too small or of the wrong sign. If p, d or f levels of Ir form a band edge, spin–orbit coupling mixes them, which can brighten a weak or forbidden transition, though not one that parity forbids.", "If this gap lies between the filled and the empty d levels of Ir, excitations within that shell can absorb light far below it.", "The onsets share the error of HSE06's gap. We have no test on such crystals, and in our tests on nine compounds of Pd, Pt or Ir without moments, none an oxide, fluoride or chloride, HSE06 missed the measured gap by 0.3 eV on average, either way.", "Coordinates of k are in the reciprocal axes of the conventional cell.", "The remaining notes are on the crystal's structure and ground state.", "In our tests on compounds of Rh, Ir, Pd, Pt or Au with oxygen or a halogen, the gap in r²SCAN+rVV10 was typically 30 to 50% narrower than HSE06's, which may itself be too wide."], "caution": "Some of these results are doubtful; see the notes after them.", "values": {"refractive_index_at_long_wavelengths": 2.23, "electronic_permittivity": 4.99, "refractive_index_at_589_nm": 2.34, "refractive_index_at_589_nm_by_polarisation": {"at 5° from c": 2.17, "along b": 2.4, "nearly perpendicular to the bc plane": 2.44}, "birefringence_at_long_wavelengths": 0.214, "birefringence_at_589_nm": 0.264, "abbe_number": 14, "onset_of_direct_absorption_at_1_per_μm_eV": 3.25, "onset_above_band_gap_eV": 0.19, "onset_of_direct_absorption_at_10_per_μm_eV": 3.44, "direct_absorption_at_589_nm_per_μm": 0, "efficiency_of_an_ideal_solar_cell_0.5_μm_thick_by_direct_absorption_percent": 2.4}, "structure": {"cell": {"a": 6.167, "b": 10.581, "c": 5.852, "beta": 91.97}, "sites": [["Ir", "4b", 0, 0.1654, 0], ["Br", "4b", 0.1612, 0.3305, 0.7607], ["Cl", "2a", 0.1457, 0, 0.7844], ["Cl", "2a", 0.8652, 0, 0.2279], ["Cl", "4b", 0.3297, 0.1783, 0.2192]], "relaxed_in": "r²SCAN+rVV10", "starting_structure": "a calculated one from the Alexandria database"}, "ground_state": {"method": "r²SCAN+rVV10", "program": "dft", "energy_above_hull_meV_per_atom": 13, "magnetic_order": "none"}, "notes_on_the_results": {"notes": ["Every transition is moved up by 1.15 eV, which makes the least direct gap 3.19 eV, as in HSE06. The band gap in HSE06 is 3.06 eV, and without phonons nothing is absorbed between the two.", "The transition across r²SCAN+rVV10's least direct gap, at the zone-boundary point k = (0, 1, 0.5), is forbidden or nearly so: its Kane energy 2|p|²/m is under 0.01 eV. The first transition at that point whose mean Kane energy is 1 eV or more lies 2.63 eV higher.", "The polarisations' onsets lie close together: their spread, from where one reaches 1 per μm to where all do, is 0.03 eV.", "Up to 10 eV, the mean ε₂, smoothed by 0.1 eV, has peaks of 3.3 at 4.1 eV, 8.0 at 5.9 eV and 4.0 at 8.9 eV.", "Sunlight (AM1.5G) offers 1.5 mA/cm² above the band gap of 3.06 eV, of which a film 500 nm thick on a mirror, with no reflection at its front, absorbs 1.0 by direct transitions. With only the radiative loss of a perfect absorber with that gap, a film's efficiency would be 2.4%.", "Spin–orbit coupling, which is left out, narrows the least direct gap by 0.08 eV, and may move the onsets by as much.", "The remaining notes are on the crystal's structure and ground state.", "Another structure of this formula, one from OQMD in space group C2/m, lies 10 meV per atom below the crystal."]}, "run_times": {"this_property": ["HSE06 single point with band energies (8 atoms, 60 k-points, bands at 8 k-points): 30 s on 16 vCPUs (Intel Xeon).", "r²SCAN+rVV10 single point with independent-particle optics (8 atoms, 96 k-points, 48-point k-mesh for the optics, 84 bands, k·p interpolation between the k-points): 61 s on 4 vCPUs (Intel Xeon).", "r²SCAN+rVV10 single point with independent-particle optics (8 atoms, 96 k-points, 1 k-point for the optics, 25 empty bands): 37 s on 4 vCPUs (Intel Xeon).", "Together these used 15 vCPU-minutes."]}}